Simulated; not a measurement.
{"material": "amorphous B₀.₉Al₀.₁O₁.₅ on 4H-SiC", "family": "amorphous insulators on GaN and silicon carbide", "design": {"channel": "4H-SiC", "host": "B", "guest": "Al", "share": 0.1, "nitrogen": 0}, "what": "one cell of amorphous B₀.₉Al₀.₁O₁.₅", "formula": "Al5B47O78", "method": "Quenched from the melt with the learned potential PET-MAD, which also gave the vibrations, and relaxed with its cell in r²SCAN (our DFT code). The gap with vibrations is from one snapshot, so its difference from the gap at rest is noisy. A gap is at Γ. It passes over one filled level for every 20 anions, and up to as many empty ones that are spread over fewer than ten atoms. The optical permittivity is from r²SCAN in VASP.", "check_against_measurements": {"summary": "Barriers for holes were compared with 18 photoemission values from three groups, mostly of simple oxides on GaN. A change of insulator within one group's values was 0.63 eV off, against 1.03 eV for predicting no change, but among the metal oxides alone it was hardly better than predicting no change. Barriers for electrons failed the same check (1.6 eV off, no better than no change), and oxynitrides, the interface's own dipole and the other properties are unchecked.", "properties": {"barrier for holes": {"bar": "missed, with an error in a change of 0.63 eV, where 0.5 was allowed and predicting no change gives 1.03", "least_change_taken_as_resolved": "0.65 eV"}}, "failed": {"barrier for electrons": "an error in a change of 1.63 eV, against a bar of 0.50 and 1.60 for predicting no change"}}, "known_limit": "Against 12 measured cases on GaN and SiC, ten of this method's conduction edges were within about 0.8 eV, as often high as low. MgO's was about 3 eV too low, and that of an oxide of Al and Ti 1.5 eV too high. So a change in the barrier for electrons between insulators was no better than predicting none.", "caveats": ["By our own rule, a cell is partly crystallised if its cations' strongest Bragg peak is over half a perfect crystal's. Glassy ones have 0.15 to 0.4 of it, and some lie between.", "The hybrid's gaps of these glasses can miss those of real films by about 2 eV either way. Silica's is 9.9 eV against a measured 8.9 (Afanas'ev and Stesmans, 2000), and MgO's barriers on GaN are 2.3 eV for holes and 0.1 for electrons, against a measured 1.2 and 2.8 (Supardan and colleagues, 2019)."], "quench_ps": 14.1, "partly_crystallised": false, "density_g_cm3": 1.729, "optical_permittivity_zz": 2.028, "gap_ev": {"r2scan": 5.949, "hse06": 7.037, "dielectric_dependent_pbe0": 10.222, "dielectric_dependent_pbe0_with_vibrations": 9.278}, "cations": {"Al": {"anions_around": 4.0, "median_bond_angstrom": 1.732}, "B": {"anions_around": 3.0, "median_bond_angstrom": 1.366}}, "largest_force_left_ev_angstrom": 0.045, "structure_from_learned_potential": {"lattice_angstrom": [[12.263, 0.0, 0.0], [0.0, 12.263, 0.0], [0.0, 0.0, 12.263]], "sites_fractional": [["B", 0.3232, 0.6302, 0.675], ["B", 0.844, 0.4677, 0.9978], ["B", 0.4224, 0.8591, 0.0368], ["O", 0.2989, 0.6428, 0.9693], ["O", 0.2768, 0.9561, 0.572], ["Al", 0.9631, 0.5266, 0.2674], ["B", 0.2394, 0.9364, 0.1293], ["B", 0.8691, 0.8744, 0.3155], ["O", 0.44, 0.0412, 0.5293], ["O", 0.4987, 0.8959, 0.9684], ["O", 0.8234, 0.5731, 0.9616], ["B", 0.1677, 0.9304, 0.5607], ["O", 0.6225, 0.2681, 0.6299], ["O", 0.2682, 0.342, 0.7434], ["O", 0.7897, 0.428, 0.0843], ["O", 0.2795, 0.2249, 0.5918], ["O", 0.7861, 0.562, 0.7697], ["B", 0.0442, 0.3044, 0.3371], ["B", 0.3881, 0.6546, 0.0361], ["O", 0.1142, 0.674, 0.0144], ["Al", 0.2923, 0.6503, 0.357], ["O", 0.0345, 0.5649, 0.1517], ["O", 0.5785, 0.5268, 0.4342], ["O", 0.2166, 0.8109, 0.9214], ["O", 0.4991, 0.0292, 0.1679], ["B", 0.5473, 0.2084, 0.396], ["O", 0.8217, 0.0834, 0.106], ["O", 0.2433, 0.6964, 0.6331], ["O", 0.6632, 0.4361, 0.2294], ["B", 0.5475, 0.0345, 0.4945], ["O", 0.5003, 0.2711, 0.4784], ["O", 0.7863, 0.8017, 0.313], ["O", 0.2714, 0.5419, 0.2682], ["B", 0.7915, 0.0148, 0.1897], ["O", 0.1277, 0.9031, 0.4584], ["O", 0.4479, 0.569, 0.0688], ["B", 0.65, 0.0428, 0.7661], ["O", 0.0548, 0.3179, 0.8431], ["O", 0.9911, 0.6175, 0.3762], ["B", 0.334, 0.2944, 0.6578], ["B", 0.8524, 0.0021, 0.7781], ["O", 0.0101, 0.2387, 0.4229], ["B", 0.473, 0.5318, 0.3976], ["B", 0.2088, 0.2892, 0.2091], ["O", 0.1253, 0.2585, 0.273], ["O", 0.5331, 0.7644, 0.8316], ["O", 0.7968, 0.7296, 0.8551], ["B", 0.7583, 0.4695, 0.1863], ["B", 0.0282, 0.9384, 0.4196], ["B", 0.0455, 0.1394, 0.4539], ["O", 0.7547, 0.0333, 0.7309], ["Al", 0.1733, 0.2517, 0.8269], ["B", 0.2772, 0.1995, 0.0325], ["B", 0.292, 0.8875, 0.3162], ["O", 0.8701, 0.9594, 0.2432], ["B", 0.6066, 0.0585, 0.157], ["O", 0.1268, 0.9781, 0.8767], ["O", 0.475, 0.3802, 0.1054], ["B", 0.8192, 0.4638, 0.7305], ["O", 0.4018, 0.6049, 0.4345], ["O", 0.2565, 0.1992, 0.9257], ["O", 0.9571, 0.8614, 0.383], ["O", 0.1559, 0.1473, 0.7222], ["B", 0.6944, 0.3223, 0.696], ["O", 0.3461, 0.4333, 0.973], ["B", 0.73, 0.7188, 0.3552], ["O", 0.5708, 0.9709, 0.7321], ["B", 0.777, 0.8354, 0.8694], ["Al", 0.0772, 0.018, 0.7521], ["O", 0.4158, 0.6673, 0.7195], ["B", 0.7431, 0.1336, 0.0447], ["B", 0.0546, 0.6423, 0.4542], ["O", 0.2351, 0.9474, 0.2367], ["O", 0.4412, 0.4536, 0.3164], ["O", 0.5489, 0.2435, 0.2934], ["B", 0.2472, 0.4843, 0.9573], ["O", 0.6355, 0.13, 0.0769], ["O", 0.1715, 0.4891, 0.0387], ["O", 0.1032, 0.9287, 0.6479], ["O", 0.4087, 0.7583, 0.0751], ["B", 0.4111, 0.0504, 0.1072], ["O", 0.2118, 0.2498, 0.1054], ["O", 0.0515, 0.6657, 0.5673], ["O", 0.5193, 0.8102, 0.6408], ["O", 0.2953, 0.3487, 0.2497], ["O", 0.1575, 0.9306, 0.0598], ["B", 0.523, 0.2853, 0.5848], ["B", 0.5724, 0.8434, 0.8993], ["O", 0.6292, 0.6809, 0.316], ["O", 0.125, 0.1277, 0.5327], ["B", 0.5677, 0.9111, 0.6377], ["B", 0.1633, 0.9074, 0.9475], ["B", 0.7008, 0.1998, 0.8625], ["O", 0.943, 0.0568, 0.7549], ["O", 0.678, 0.8724, 0.9112], ["O", 0.6827, 0.0034, 0.2162], ["B", 0.206, 0.7109, 0.9684], ["B", 0.8044, 0.6193, 0.8635], ["O", 0.6077, 0.9524, 0.5414], ["O", 0.3491, 0.9483, 0.3895], ["O", 0.7681, 0.1845, 0.9497], ["O", 0.2963, 0.7797, 0.3067], ["O", 0.0016, 0.4011, 0.3198], ["O", 0.9997, 0.0461, 0.4145], ["O", 0.7427, 0.6495, 0.4462], ["O", 0.9172, 0.4171, 0.754], ["O", 0.367, 0.142, 0.0749], ["B", 0.3536, 0.9801, 0.4955], ["B", 0.4887, 0.751, 0.7301], ["O", 0.213, 0.4938, 0.8482], ["O", 0.748, 0.4116, 0.6598], ["B", 0.9644, 0.3801, 0.8493], ["O", 0.4392, 0.32, 0.6542], ["O", 0.9203, 0.4032, 0.9486], ["B", 0.6457, 0.6086, 0.4033], ["O", 0.8549, 0.9097, 0.8432], ["B", 0.2639, 0.4573, 0.7588], ["B", 0.4245, 0.4574, 0.0498], ["B", 0.3282, 0.4497, 0.2764], ["Al", 0.5426, 0.3702, 0.2294], ["O", 0.6211, 0.1246, 0.8351], ["O", 0.3527, 0.9452, 0.0806], ["O", 0.8256, 0.536, 0.2418], ["O", 0.1785, 0.6487, 0.4501], ["O", 0.3036, 0.5185, 0.6767], ["B", 0.1853, 0.1687, 0.6139], ["O", 0.5902, 0.1071, 0.424], ["B", 0.1628, 0.6727, 0.5625], ["O", 0.7183, 0.2897, 0.8008], ["B", 0.104, 0.5733, 0.071]]}, "structure_after_r2scan": {"lattice_angstrom": [[12.088, 0.447, -0.617], [0.447, 12.239, 0.468], [-0.617, 0.468, 12.341]], "sites_fractional": [["B", 0.3205, 0.6317, 0.712], ["B", 0.8405, 0.4338, 0.032], ["B", 0.4506, 0.8847, 0.019], ["O", 0.2784, 0.6778, 0.9644], ["O", 0.2751, 0.964, 0.5589], ["Al", 0.9834, 0.5216, 0.2691], ["B", 0.2935, 0.9576, 0.1158], ["B", 0.912, 0.841, 0.2948], ["O", 0.3796, 0.0313, 0.4218], ["O", 0.5384, 0.907, 0.9665], ["O", 0.8553, 0.543, 0.003], ["B", 0.1811, 0.9273, 0.6008], ["O", 0.5774, 0.3343, 0.6264], ["O", 0.2254, 0.3504, 0.7457], ["O", 0.7869, 0.4059, 0.1194], ["O", 0.2239, 0.2482, 0.5898], ["O", 0.7514, 0.5927, 0.8289], ["B", 0.0705, 0.2874, 0.312], ["B", 0.3798, 0.6865, 0.0206], ["O", 0.1018, 0.7068, 0.0289], ["Al", 0.2718, 0.6474, 0.3574], ["O", 0.0504, 0.6012, 0.1786], ["O", 0.593, 0.5617, 0.4327], ["O", 0.1734, 0.8496, 0.9258], ["O", 0.5523, 0.0552, 0.1412], ["B", 0.5247, 0.2145, 0.4217], ["O", 0.8655, 0.0227, 0.0447], ["O", 0.2554, 0.7055, 0.6391], ["O", 0.6881, 0.4393, 0.2712], ["B", 0.489, 0.021, 0.4641], ["O", 0.4562, 0.2676, 0.4907], ["O", 0.8317, 0.771, 0.2766], ["O", 0.2557, 0.5176, 0.3141], ["B", 0.8459, 0.9779, 0.1459], ["O", 0.1048, 0.8739, 0.535], ["O", 0.4487, 0.5995, 0.0625], ["B", 0.6426, 0.0193, 0.7148], ["O", 0.0161, 0.3095, 0.8523], ["O", 0.0116, 0.5647, 0.4019], ["B", 0.2825, 0.3108, 0.6574], ["B", 0.8494, 0.9644, 0.7342], ["O", 0.0175, 0.2106, 0.3711], ["B", 0.4831, 0.5604, 0.3975], ["B", 0.2432, 0.295, 0.2207], ["O", 0.18, 0.257, 0.2972], ["O", 0.5434, 0.7636, 0.8504], ["O", 0.8418, 0.7237, 0.9276], ["B", 0.7711, 0.4648, 0.2111], ["B", 0.0366, 0.911, 0.4431], ["B", 0.0435, 0.1192, 0.4373], ["O", 0.7413, 0.9802, 0.6849], ["Al", 0.1422, 0.253, 0.8348], ["B", 0.2824, 0.221, 0.0422], ["B", 0.282, 0.8552, 0.2902], ["O", 0.9273, 0.9176, 0.2117], ["B", 0.6587, 0.0531, 0.1138], ["O", 0.093, 0.0329, 0.8932], ["O", 0.5026, 0.4134, 0.1241], ["B", 0.766, 0.4977, 0.7792], ["O", 0.4046, 0.6297, 0.4263], ["O", 0.2473, 0.2165, 0.9369], ["O", 0.9798, 0.8334, 0.3913], ["O", 0.1204, 0.1652, 0.724], ["B", 0.6503, 0.3624, 0.7084], ["O", 0.3413, 0.455, 0.0014], ["B", 0.7669, 0.7007, 0.3239], ["O", 0.5498, 0.9617, 0.7012], ["B", 0.8055, 0.8217, 0.8739], ["Al", 0.0661, 0.0278, 0.7532], ["O", 0.4156, 0.6564, 0.7676], ["B", 0.782, 0.0848, 0.9801], ["B", 0.0669, 0.6171, 0.471], ["O", 0.3215, 0.9347, 0.2217], ["O", 0.4549, 0.4741, 0.3278], ["O", 0.5582, 0.2633, 0.3332], ["B", 0.2313, 0.49, 0.9803], ["O", 0.6791, 0.1055, 0.0174], ["O", 0.1653, 0.5164, 0.0581], ["O", 0.1646, 0.9429, 0.7031], ["O", 0.4056, 0.792, 0.0435], ["B", 0.4494, 0.078, 0.0928], ["O", 0.2219, 0.2684, 0.1151], ["O", 0.0696, 0.6381, 0.5815], ["O", 0.4959, 0.7869, 0.6555], ["O", 0.3327, 0.354, 0.2493], ["O", 0.1933, 0.9712, 0.063], ["B", 0.4748, 0.3095, 0.5878], ["B", 0.5963, 0.8443, 0.8979], ["O", 0.6554, 0.6853, 0.287], ["O", 0.0857, 0.1238, 0.5451], ["B", 0.5269, 0.8889, 0.6244], ["B", 0.1488, 0.9523, 0.9579], ["B", 0.7074, 0.1767, 0.8068], ["O", 0.93, 0.0232, 0.7009], ["O", 0.7015, 0.8698, 0.8883], ["O", 0.7415, 0.9951, 0.1811], ["B", 0.1823, 0.7458, 0.9739], ["B", 0.8171, 0.618, 0.9202], ["O", 0.5269, 0.9193, 0.5169], ["O", 0.2673, 0.8798, 0.3944], ["O", 0.7943, 0.1245, 0.8773], ["O", 0.262, 0.7563, 0.2581], ["O", 0.02, 0.3831, 0.2731], ["O", 0.0212, 0.0188, 0.4029], ["O", 0.7748, 0.643, 0.4278], ["O", 0.8662, 0.4375, 0.7904], ["O", 0.3875, 0.1711, 0.0854], ["B", 0.3075, 0.9581, 0.457], ["B", 0.4865, 0.7381, 0.756], ["O", 0.1847, 0.4749, 0.875], ["O", 0.6765, 0.468, 0.7132], ["B", 0.9231, 0.3668, 0.8723], ["O", 0.3873, 0.3352, 0.6503], ["O", 0.883, 0.3539, 0.9729], ["B", 0.6676, 0.6217, 0.3873], ["O", 0.8742, 0.8786, 0.8151], ["B", 0.2362, 0.4562, 0.7856], ["B", 0.4322, 0.4866, 0.0644], ["B", 0.3406, 0.4484, 0.2987], ["Al", 0.5615, 0.3875, 0.2576], ["O", 0.6279, 0.1183, 0.7576], ["O", 0.3927, 0.9807, 0.0566], ["O", 0.8406, 0.542, 0.2392], ["O", 0.1748, 0.6679, 0.4556], ["O", 0.288, 0.527, 0.7251], ["B", 0.1424, 0.1826, 0.6163], ["O", 0.555, 0.1038, 0.4526], ["B", 0.1694, 0.682, 0.569], ["O", 0.7038, 0.287, 0.7878], ["B", 0.1037, 0.6058, 0.0906]]}, "run_times": ["r²SCAN and HSE06 on the channel's crystal in our DFT code (8 atoms): 8 s on 16 vCPUs (Intel Xeon).", "melt, quench and vibrations of the glass with PET-MAD, 6 runs (130 atoms): 1,109 to 1,446 s each on 4 vCPUs (Intel Xeon).", "r²SCAN relaxation of the glass in our DFT code, 6 runs (130 atoms): 233 to 2,054 s each on 16 vCPUs (AMD EPYC, Intel Xeon).", "levels of the glass in our DFT code, once with HSE06 and twice with dielectric-dependent PBE0, 6 runs (130 atoms): 219 to 491 s each on 16 vCPUs (AMD EPYC, Intel Xeon).", "melt and quench of the insulator on the channel with PET-MAD, 10 runs (305 atoms): 777 to 4,238 s each on 16 vCPUs (AMD EPYC, Intel Xeon).", "r²SCAN relaxation of the stack in our DFT code, 10 runs (401 atoms): 244 to 392 s each on 16 vCPUs (AMD EPYC, Intel Xeon)."]}